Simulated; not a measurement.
{"formula": "Y6CrTe2", "space_group": "P-62m", "property": "electric field gradients and quadrupole couplings", "method": {"name": "r²SCAN+rVV10", "program": "dft", "known_error": "In our tests on 74 crystals, none a known magnet or with a U, 83 quadrupole couplings lay typically 10% from the measured ones, but small ones can be far off, and in four salts with nearly degenerate d orbitals Fe's Mössbauer splittings were mostly 1.6 to 3 times too large."}, "notes": ["The gradients are for atoms at rest. Vzz is the tensor's principal value of largest size. A coupling is the size of eQVzz/h, for the isotope's tabulated quadrupole moment Q (Stone, IAEA, INDC(NDS)-0833, 2021). A site's number counts its element's sites in the structure's order.", "Spin–orbit coupling is left out, which can move the gradients at and beside Te. In our tests it moved some heavy elements' by next to nothing, and Bi's in Bi₂Se₃ by over half.", "The gradients are those of the magnetic state, whose order, uneven filling of the orbitals or slight distortion can give a site a gradient or an asymmetry that the structure's symmetry forbids. Where it makes a site's atoms differ, the largest is given. An NQR line leaves out the hyperfine field of that order, which would split it.", "The remaining notes are on the crystal's structure and ground state.", "r²SCAN+rVV10 can give a metal moments that are too large, or that the real one lacks, and can choose the wrong order.", "r²SCAN puts the magnetic metals Cr, Fe and Co too low in energy beside many of their compounds, so this crystal's energy above the hull may be too high."], "caution": "Some of these results are doubtful; see the notes after them.", "values": {"sites": {"Y1": {"Vzz_1e21_V_per_m2": -6.46, "asymmetry": 0.29}, "Y2": {"Vzz_1e21_V_per_m2": -2.73, "asymmetry": 0.13}, "Cr": {"Vzz_1e21_V_per_m2": 2.35, "asymmetry": 0.0, "Vzz_axis": "along c", "isotope": "53Cr", "quadrupole_coupling_size_MHz": 8.54, "highest_NQR_line_MHz": 4.27}, "Te": {"Vzz_1e21_V_per_m2": -3.23, "asymmetry": 0.0}}}, "structure": {"cell": {"a": 8.28, "c": 4.208}, "sites": [["Y", "3f", 0.402, 0, 0], ["Y", "3g", 0.7558, 0, 0.5], ["Cr", "1a", 0, 0, 0], ["Te", "2d", "1/3", "2/3", 0.5]], "relaxed_in": "r²SCAN+rVV10", "starting_structure": "a calculated one from the Alexandria database"}, "ground_state": {"method": "r²SCAN+rVV10", "program": "dft", "energy_above_hull_meV_per_atom": 44, "magnetic_order": "antiferromagnetic"}, "notes_on_the_results": {"notes": ["By Löwdin's projections, Cr's d orbitals hold 5.00 electrons, and dxy + dx²−y² − (dxz + dyz)/2 − dz² is −0.01, with z along the axis of Vzz. These counts move charge from anions to cations, so they compare only between sites with like neighbours, and to about 0.03 electron. A positive imbalance makes Vzz more positive, but uneven p orbitals, which aren't counted, often outweigh it.", "At Y1, Y2 and Te, a coarser mesh of k-points may change the gradient by up to a quarter, or by 0.04 × 10²¹ V/m² where it is small."]}, "run_times": {"this_property": ["r²SCAN+rVV10 single point with electric field gradients, 2 runs (18 atoms, spin-polarised): 68 s (6×6×6 k-mesh) and 84 s (8×8×8 k-mesh) on 16 vCPUs (AMD EPYC).", "r²SCAN+rVV10 single point (18 atoms, 6×6×6 k-mesh, spin-polarised): 72 s on 16 vCPUs (AMD EPYC).", "Together these used 60 vCPU-minutes."]}}